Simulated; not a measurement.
{"formula": "Ti2Sn(PO4)3", "space_group": "R-3c", "property": "a calculation that gave no result", "of": {"calculation": "magnetocrystalline anisotropy", "settings": {"functional": "r2SCAN", "self-consistent": false}}, "method": {"name": "magnetocrystalline anisotropy, for the crystal as relaxed in r²SCAN+U (U = 1.4 eV on Ti)", "program": "dft"}, "notes": ["The remaining notes are on the crystal's structure and ground state.", "r²SCAN+U can choose the wrong magnetic order, or give one to a crystal that really has none.", "A U can give moments to a compound with one d electron that really has none, as it does the metal SrVO₃, and VO₂, whose ions really pair."], "caution": "The crystal's structure or ground state is in some doubt; see the notes after the results.", "structure": {"cell": {"a": 8.596, "c": 22.45}, "sites": [["Ti", "12c", 0, 0, 0.149], ["Sn", "6b", 0, 0, 0], ["P", "18e", 0.2893, 0, 0.25], ["O", "36f", 0.0237, 0.2028, 0.1938], ["O", "36f", 0.0245, 0.19, 0.9112]], "relaxed_in": "r²SCAN+U (U = 1.4 eV on Ti)", "starting_structure": "a calculated one from the Materials Project"}, "ground_state": {"method": "r²SCAN+U", "program": "dft", "energy_above_hull_meV_per_atom": 24, "magnetic_order": "ferromagnetic", "kind_of_order_is_decided_in_this_method": false}, "notes_on_the_results": {"notes": ["The anisotropy is not settled, since the spins' response to spin–orbit coupling could not be solved in second variation. Self-consistent runs, which don't need that response, weren't made.", "The remaining notes are on the crystal's structure and ground state.", "The magnetic order is undecided, since the lowest states are too close to rank with confidence."]}, "run_times": {"this_calculation": ["r²SCAN single point with force-theorem magnetic anisotropy, stopped by an error (36 atoms, 50 k-points, spin-polarised): 75 s on 16 vCPUs (AMD EPYC).", "r²SCAN single point (36 atoms, 50 k-points, spin-polarised): 34 s on 16 vCPUs (AMD EPYC).", "pymatgen, Ewald sums of magnetic dipoles: 1 s on 4 vCPUs (Intel Xeon).", "Together these used 29 vCPU-minutes."]}}